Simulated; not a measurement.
{"molecule": "OsCl4", "what": "How osmium tetrachloride ionises, takes up an electron and breaks into ions, in the gas", "formula": "Cl4Os", "about": "Each species is calculated as one molecule in vacuum, in its lowest form found. Molecules are chosen to fill series, and some have never been made.", "series": ["The ions of MCl4, in the gas", "The ions of OsX4, in the gas", "The ions of OsClₙ, in the gas", "Ions by the loss of Cl from MCl4, in the gas", "Ions by the loss of X from OsX4, in the gas", "Ions by the loss of Cl from OsClₙ, in the gas"], "method": {"program": "PySCF 2.15.1, with density fitting. Our own code converges most of its orbitals, by direct minimisation, moves the atoms, and does some of its sums in a faster order.", "structures": "Relaxed in ωB97X-D3(BJ) and def2-TZVP (def2-SVP on C and H past 12 atoms), with core potentials beyond Kr, and with diffuse s and p functions for an anion. Differences of its forces gave the harmonic vibrations. Hirshfeld's charges and spins rest on spherical, spin-restricted Hartree–Fock atoms in their ground configurations, with fractional fillings.", "search": "A neutral's shapes, conformers and spins were searched with the learned potential OrbMol-v2, and then with DFT. Each ion was relaxed in its likely spins, first in def2-SVP, from the neutral's structure, from forms that the potential proposed and, with up to 8 atoms, from stretched and bent ones. It's the lowest form that any start reached, even if its bonds changed. Other isomers weren't searched for, and may lie lower.", "energies": "Differences of single points on those structures, with all electrons and scalar relativity (X2C), in x2c-TZVPPall with diffuse s, p and d functions (on H, x2c-TZVPall with a diffuse s). Each electronic state is the lowest found in ωB97X-D3(BJ), and the other methods start from it. Open shells are unrestricted, and so is a singlet where that was found to lower it. The main method is ωB97M-V, whose VV10 term is added after convergence, and B2GP-PLYP is a double hybrid. Each species has the spin that is lowest in ωB97M-V, unless all three other functionals put another lower. PBE0, and r²SCAN more so, tend to spread a hole or an extra electron too widely, which makes such ions too stable. An anion counts only if it holds its electron, in ωB97M-V and at its own structure, since the energy of one that doesn't depends on the basis.", "CCSD(T)": "On BHandHLYP's determinant of the same state, in x2c-QZVPPall with diffuse s to f functions (on H, x2c-TZVPPall with diffuse s and p). The empty orbitals are cut to the natural ones with fillings over about 10⁻⁴, and MP2 adds the rest. The valence is correlated, with the outer core of groups 1 to 12 and the filled d shell of groups 13 and 14. It isn't extrapolated to a complete basis.", "shared_terms": "Every method's value includes the same spin–orbit shift, from two-component X2C with Boettger's screening, in a split-valence basis, with 30% exact and 70% non-collinear Slater exchange, whose spin part is scaled where a transition metal's spin would otherwise change. In tests that scaling itself lowered a state by up to 0.14 eV (2% of an ionisation energy), and which states had it isn't recorded. The shift can also miss much of a degenerate level's lowering, which matters most in small radicals of heavy metals. Adiabatic values and thresholds are for 0 K, with the same unscaled zero-point energies. Vertical ones have none. An affinity is positive where the anion lies below the neutral."}, "checks_against_measurements": ["On 24 measured vertical ionisation energies of transition metals' compounds (d⁰ and d¹⁰ halides and oxides, metallocenes and two carbonyls), ωB97M-V is off by a mean of 0.22 eV (2.3%), which passes the limit of 5% that was set beforehand, as do its trends. It had no case like this one, so this counts as unchecked.", "On 23 measured adiabatic ionisation energies of transition metals' compounds (small oxides, carbonyls, Cp compounds and three monofluorides), ωB97M-V is off by a mean of 0.22 eV (2.9%), which passes the limit of 5% that was set beforehand, as do its trends. It had no case like this one, so this counts as unchecked.", "On 36 measured adiabatic electron affinities of transition metals' compounds (mostly oxides and carbonyls, with only two halides), ωB97M-V is off by a mean of 0.20 eV (9.8%), which passes the limit of 12% that was set beforehand, as do its trends. It had no case like this one, so this counts as unchecked.", "On 14 measured vertical detachment energies (two thirds of them of metal halides' closed-shell anions), ωB97M-V is off by a mean of 0.13 eV (2.7%), but that is too few to judge. It gave no value for 1 more. Its mean signed error is -2.0%, and its largest is 0.22 eV. Its differences between related molecules are 17% off, and 5 of the 5 that are clearly not zero have the right sign. The other methods' mean errors are PBE0-D3(BJ) 11.1% on 14, r²SCAN-D4 15.0% on 14, B2GP-PLYP-D3(BJ) 5.4% on 14, CCSD(T) 1.2% on 14.", "On 16 measured thresholds of dissociative ionisation (of halomethanes, three hydrides and three carbonyls), ωB97M-V is off by a mean of 0.25 eV (2.1%), which passes the limit of 3% that was set beforehand, as do its trends. It had no case like this one, so this counts as unchecked.", "Vertical affinities and the other thresholds have no check of their own."], "check_of_the_search": "120 of these molecules, of up to 25 atoms, were drawn at random and calculated again from other starts, with twice the search. Of 63 main-group ones, 59 kept their ionisation energies and adiabatic affinity within 0.05 eV (about 0.5% of an ionisation energy), and in 1 a value changed by over 0.2 eV or only one search found the ion. Of 57 with a transition metal, 54 kept their ionisation energies and adiabatic affinity within 0.05 eV (about 0.5% of an ionisation energy), and in none a value changed by over 0.2 eV or only one search found the ion.", "check_in_a_second_code": "Psi4 1.11 repeated ωB97M-V's single points for 56 small molecules drawn at random, from its own first guess and with no search for the electronic state. Of 99 adiabatic ionisation energies and affinities, 88 agree within 0.02 eV (about 0.2% of an ionisation energy, or 1% of an affinity), and 9 differ by over 0.1 eV. In 8 of those Psi4's total energies are the higher, as they would be if it stopped in a higher state. The median difference is 0.3 meV. ", "doubts": ["Some of these results are doubtful; see the notes after them."], "ionisation": {"vertical_ionisation_energy": {"eV": {"ωB97M-V": 10.06, "PBE0-D3(BJ)": 9.79, "r²SCAN-D4": 9.46, "B2GP-PLYP-D3(BJ)": 9.67, "CCSD(T)": 9.82}, "agreement": "They agree on its sign, and span 0.60 eV (6% of ωB97M-V's).", "of_which_eV": {"spin–orbit": -0.2}}, "adiabatic_ionisation_energy": {"eV": {"ωB97M-V": 9.13, "PBE0-D3(BJ)": 8.94, "r²SCAN-D4": 8.72, "B2GP-PLYP-D3(BJ)": 8.73, "CCSD(T)": 9.05}, "agreement": "They agree on its sign, and span 0.41 eV (4% of ωB97M-V's).", "of_which_eV": {"zero-point": 0.0, "spin–orbit": -0.03}}, "the_ion's_relaxation_from_the_neutral's_structure_in_ωB97M-V_eV": -1.1, "the_orbital_that_is_emptied_in_ωB97M-V": {"percent_on": {"Cl 3p": 52, "Os 5d": 46}, "rms_radius_Å": 1.9, "without_that_electron_it_is_a": "quartet"}}, "attachment": {"vertical_electron_affinity": {"eV": {"ωB97M-V": 3.74, "PBE0-D3(BJ)": 3.5, "r²SCAN-D4": 3.37, "B2GP-PLYP-D3(BJ)": 3.58, "CCSD(T)": 3.66}, "agreement": "They agree on its sign, and span 0.37 eV (10% of ωB97M-V's).", "of_which_eV": {"spin–orbit": -0.01}}, "adiabatic_electron_affinity": {"eV": {"ωB97M-V": 4.21, "PBE0-D3(BJ)": 3.89, "r²SCAN-D4": 3.79, "B2GP-PLYP-D3(BJ)": 4.02, "CCSD(T)": 4.14}, "agreement": "They agree on its sign, and span 0.42 eV (10% of ωB97M-V's).", "of_which_eV": {"zero-point": 0.01, "spin–orbit": -0.05}}, "anion's_vertical_detachment_energy": {"eV": {"ωB97M-V": 4.51, "PBE0-D3(BJ)": 4.16, "r²SCAN-D4": 4.06, "B2GP-PLYP-D3(BJ)": 4.32, "CCSD(T)": 4.38}, "agreement": "They agree on its sign, and span 0.45 eV (10% of ωB97M-V's).", "of_which_eV": {"spin–orbit": -0.01}}, "the_ion's_relaxation_from_the_neutral's_structure_in_ωB97M-V_eV": -0.5, "the_extra_electron's_orbital_in_the_relaxed_anion_in_ωB97M-V": {"percent_on": {"Os 5d": 81, "Os 6s": 17}, "rms_radius_Å": 1.3, "without_that_electron_it_is_a": "quintet"}}, "breaking": {"a_threshold_is": "The least energy that an electron has to bring, for two parts at rest in their lowest forms. An ion can appear later than that, since no barrier or rate of breaking is calculated, and attachment happens only at the molecule's resonances, which aren't calculated either. A negative threshold means that the step gives out energy. To break a bond into neutrals or an ion pair, an electron usually has to excite the molecule first, which can take several eV more than the energy given. Only the breaks that are listed were calculated, and another, such as one within a ligand or the loss of H2 or HX, may need less.", "breaks": [{"parts": [{"species": "OsCl3", "name": "osmium trichloride", "spins": {"OsCl3": "quartet", "OsCl3⁺": "triplet", "OsCl3⁻": "quintet"}, "in_ωB97M-V_eV": {"adiabatic ionisation energy": 8.92, "adiabatic electron affinity": 3.09}}, {"species": "Cl", "name": "chlorine atom", "spins": {"Cl": "doublet", "Cl⁺": "triplet", "Cl⁻": "singlet"}, "in_ωB97M-V_eV": {"adiabatic ionisation energy": 12.99, "adiabatic electron affinity": 3.59}}], "thresholds": [{"bond dissociation energy at 0 K": "OsCl4 → OsCl3 + Cl", "eV": {"ωB97M-V": 2.69, "PBE0-D3(BJ)": 2.9, "r²SCAN-D4": 3.02, "B2GP-PLYP-D3(BJ)": 2.79, "CCSD(T)": 2.72}, "agreement": "They agree on its sign, and span 0.33 eV (12% of ωB97M-V's).", "of_which_eV": {"zero-point": -0.05, "spin–orbit": -0.05}}, {"dissociative ionisation": "e⁻ + OsCl4 → OsCl3⁺ + Cl + 2 e⁻", "eV": {"ωB97M-V": 11.61, "PBE0-D3(BJ)": 11.64, "r²SCAN-D4": 11.59, "B2GP-PLYP-D3(BJ)": 11.44, "CCSD(T)": 11.54}, "agreement": "They agree on its sign, and span 0.20 eV (2% of ωB97M-V's).", "of_which_eV": {"zero-point": -0.03, "spin–orbit": -0.06}, "dissociation_energy_of_OsCl4⁺_into_these_in_ωB97M-V_eV": 2.48}, {"dissociative ionisation": "e⁻ + OsCl4 → OsCl3 + Cl⁺ + 2 e⁻", "eV": {"ωB97M-V": 15.67, "PBE0-D3(BJ)": 15.87, "r²SCAN-D4": 16.05, "B2GP-PLYP-D3(BJ)": 15.68, "CCSD(T)": 15.62}, "agreement": "They agree on its sign, and span 0.43 eV (3% of ωB97M-V's).", "of_which_eV": {"zero-point": -0.05, "spin–orbit": -0.03}, "dissociation_energy_of_OsCl4⁺_into_these_in_ωB97M-V_eV": 6.54}, {"dissociative attachment": "e⁻ + OsCl4 → OsCl3⁻ + Cl", "eV": {"ωB97M-V": -0.4, "PBE0-D3(BJ)": 0.04, "r²SCAN-D4": 0.34, "B2GP-PLYP-D3(BJ)": -0.1, "CCSD(T)": -0.33}, "agreement": "They disagree on its sign, and span 0.74 eV (185% of ωB97M-V's).", "of_which_eV": {"zero-point": -0.07, "spin–orbit": -0.01}, "dissociation_energy_of_OsCl4⁻_into_these_in_ωB97M-V_eV": 3.81}, {"dissociative attachment": "e⁻ + OsCl4 → OsCl3 + Cl⁻", "eV": {"ωB97M-V": -0.9, "PBE0-D3(BJ)": -0.62, "r²SCAN-D4": -0.55, "B2GP-PLYP-D3(BJ)": -0.72, "CCSD(T)": -0.81}, "agreement": "They agree on its sign, and span 0.35 eV (39% of ωB97M-V's).", "of_which_eV": {"zero-point": -0.05, "spin–orbit": -0.01}, "dissociation_energy_of_OsCl4⁻_into_these_in_ωB97M-V_eV": 3.31}, {"ion pair": "e⁻ + OsCl4 → OsCl3⁺ + Cl⁻ + e⁻", "eV": {"ωB97M-V": 8.02, "PBE0-D3(BJ)": 8.12, "r²SCAN-D4": 8.02, "B2GP-PLYP-D3(BJ)": 7.93, "CCSD(T)": 8.02}, "agreement": "They agree on its sign, and span 0.19 eV (2% of ωB97M-V's).", "of_which_eV": {"zero-point": -0.03, "spin–orbit": -0.02}}]}], "notes": ["In ωB97M-V the lowest dissociative ionisation here is e⁻ + OsCl4 → OsCl3⁺ + Cl + 2 e⁻, at 11.61 eV. It's the lowest in the other methods too.", "In ωB97M-V the lowest dissociative attachment here is e⁻ + OsCl4 → OsCl3 + Cl⁻, at -0.90 eV. It's the lowest in the other methods too."]}, "structures": [{"species": "OsCl4", "spin": "quintet", "⟨S²⟩_in_ωB97M-V": 6.02, "spins_relaxed": ["singlet", "triplet", "quintet"], "electronic_energies_of_other_low_spins_over_this_one_eV": {"singlet": {"ωB97M-V": 0.03, "PBE0-D3(BJ)": 0.11, "r²SCAN-D4": 0.13, "B2GP-PLYP-D3(BJ)": -0.04}, "triplet": {"ωB97M-V": 0.26, "PBE0-D3(BJ)": 0.29, "r²SCAN-D4": 0.27, "B2GP-PLYP-D3(BJ)": 0.2}}, "starts_relaxed": {"by the learned potential": 54, "by DFT": 15}, "in_ωB97X-D3(BJ)": {"parts": [{"part": "Os", "count": 1, "Hirshfeld_charge_e": 0.47, "Hirshfeld_spin": 2.85}, {"part": "Cl", "count": 4, "distances_Å": {"Os–Cl": 2.236}, "Hirshfeld_charge_e": -0.12, "Hirshfeld_spin": 0.29}], "angles_degrees": {"Cl–Os–Cl": [95, 146]}, "zero_point_energy_eV": 0.139, "harmonic_wavenumbers_cm⁻¹": "75 105 149 149 162 377 404 404 414", "atoms_Å": "Os 0.000 0.000 0.000; Cl -1.170 1.438 -1.251; Cl -0.642 0.879 1.953; Cl 2.027 -0.607 0.722; Cl -0.216 -1.710 -1.425"}}, {"species": "OsCl4⁺", "spin": "doublet", "⟨S²⟩_in_ωB97M-V": 0.76, "spins_relaxed": ["doublet", "quartet", "sextet"], "electronic_energies_of_other_low_spins_over_this_one_eV": {"quartet": {"ωB97M-V": 0.23, "PBE0-D3(BJ)": 0.18, "r²SCAN-D4": 0.16, "B2GP-PLYP-D3(BJ)": 0.24}}, "starts_relaxed": {"by the learned potential": 44, "by DFT": 17}, "in_ωB97X-D3(BJ)": {"parts": [{"part": "Os", "count": 1, "Hirshfeld_charge_e": 0.54, "Hirshfeld_spin": 0.58}, {"part": "Cl", "count": 4, "distances_Å": {"Os–Cl": 2.145}, "Hirshfeld_charge_e": 0.11, "Hirshfeld_spin": 0.1}], "angles_degrees": {"Cl–Os–Cl": [107, 108, 113]}, "zero_point_energy_eV": 0.143, "harmonic_wavenumbers_cm⁻¹": "42 62 92 102 105 460 473 482 484", "atoms_Å": "Os 0.000 0.000 0.000; Cl -0.460 1.630 -1.317; Cl -1.013 0.365 1.856; Cl 2.134 -0.104 0.198; Cl -0.668 -1.903 -0.730"}}, {"species": "OsCl4⁻", "spin": "quartet", "⟨S²⟩_in_ωB97M-V": 3.77, "spins_relaxed": ["doublet", "quartet", "sextet"], "starts_relaxed": {"by the learned potential": 60, "by DFT": 18}, "in_ωB97X-D3(BJ)": {"parts": [{"part": "Os", "count": 1, "Hirshfeld_charge_e": 0.17, "Hirshfeld_spin": 2.39}, {"part": "Cl", "count": 4, "distances_Å": {"Os–Cl": 2.288}, "Hirshfeld_charge_e": -0.29, "Hirshfeld_spin": 0.15}], "angles_degrees": {"Cl–Os–Cl": [90, 180]}, "zero_point_energy_eV": 0.127, "harmonic_wavenumbers_cm⁻¹": "50 120 152 153 180 322 351 351 371", "atoms_Å": "Os 0.000 0.000 0.000; Cl -1.858 0.933 -0.956; Cl -0.296 1.308 1.854; Cl 1.857 -0.936 0.954; Cl 0.296 -1.308 -1.854"}}], "notes_on_the_results": {"doubts": ["The methods disagree on the spin of OsCl4: the singlet is lower in B2GP-PLYP-D3(BJ), by up to 0.04 eV. The relaxed OsCl4 is taken as the quintet in every method."]}, "run_times": ["search over shapes, conformers and spins, with the learned potential OrbMol-v2, 2 runs (4 to 5 atoms): 22 to 33 s each on 4 vCPUs (AMD EPYC).", "ωB97X-D3(BJ) relaxations of a neutral species, with its vibrations, and its single points in four functionals and with spin–orbit coupling, and its ions at that structure, its Hartree–Fock orbitals and its dipole in small fields, in PySCF (5 atoms): 1,767 s on 8 vCPUs (AMD EPYC).", "CCSD(T) in a quadruple-zeta basis, in PySCF, 12 runs (4 to 5 atoms): 792 to 4,473 s each on 16 vCPUs (AMD EPYC, Intel Xeon).", "search over the ions' shapes, conformers and spins, with the learned potential OrbMol-v2, 2 runs (4 to 5 atoms): 23 to 45 s each on 4 vCPUs (AMD EPYC).", "ωB97X-D3(BJ) relaxations of a cation, with its vibrations, and its single points in four functionals and with spin–orbit coupling, in PySCF (5 atoms): 1,914 s on 8 vCPUs (AMD EPYC).", "ωB97X-D3(BJ) relaxations of an anion, with its vibrations, and its single points in four functionals and with spin–orbit coupling, in PySCF (5 atoms): 1,617 s on 8 vCPUs (AMD EPYC).", "ωB97X-D3(BJ) relaxations of a neutral species, with its vibrations, and its single points in four functionals and with spin–orbit coupling, and its ions at that structure, its Hartree–Fock orbitals and its dipole in small fields, in PySCF, 2 runs (1 to 4 atoms): 20 to 1,995 s each on 4 vCPUs (AMD EPYC).", "ωB97X-D3(BJ) relaxations of a cation, with its vibrations, and its single points in four functionals and with spin–orbit coupling, in PySCF, 2 runs (1 to 4 atoms): 14 to 1,396 s each on 4 vCPUs (AMD EPYC).", "ωB97X-D3(BJ) relaxations of an anion, with its vibrations, and its single points in four functionals and with spin–orbit coupling, in PySCF, 2 runs (1 to 4 atoms): 13 to 2,551 s each on 4 vCPUs (AMD EPYC).", "CCSD(T) in a quadruple-zeta basis, in PySCF, 3 runs (1 atoms): 6 to 10 s each on 4 vCPUs (AMD EPYC)."]}